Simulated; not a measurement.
{"formula": "In2Te5", "space_group": "I4/m", "property": "lattice thermal conductivity", "of": {"temperature_K": 300}, "method": {"name": "the phonons' Boltzmann equation with three-phonon, four-phonon and isotope scattering, and wave-like tunnelling between branches, on forces from r²SCAN+rVV10", "program": "The DFT code, phono3py 4.13 and FourPhonon 1.3, with our own scripts for the force constants", "known_error": "In our test of r²SCAN near 300 K on 44 crystals that are bonded in three dimensions, it lay typically 13% above single crystals' measured values and 50% above polycrystals', and one in ten was off by a factor of 2."}, "notes": ["The conductivity is a mean over directions, for the perfect lattice as it is at 0 K, whether or not that survives to this temperature.", "The force constants were fitted to the forces in 148 randomly displaced supercells, with Born charges found by perturbation theory with r²SCAN.", "The strongest bonds set the cubic forces' share, which says little of a loosely held atom.", "The carriers' medians are weighted by the heat that each mode carries, and that of the free path needn't be the product of the other two. These medians follow whichever modes still carry the heat, so more scattering can raise them.", "Branches are counted from the lowest at each wavevector.", "The phonons' mesh has 1,782 wavevectors, and a listed mode's share of the heat is that of all its equivalent wavevectors together. The modes nearest Γ also stand for the longer waves that the mesh misses, so their shares, and those of the lowest frequencies, depend on the mesh.", "Tunnelling between branches is in the conductivity, and is left out of the shares of the heat and of the medians.", "The grains' walls are taken to scatter every phonon. The values by axis within one grain include tunnelling.", "An element's sites are numbered in the order in which the structure lists them.", "Wavevectors q are in the reciprocal axes of the conventional cell.", "The values leave out spin–orbit coupling.", "The remaining notes are on the crystal's structure and ground state.", "The gap in r²SCAN+rVV10 is typically 20 to 30% too narrow, by our tests."], "values": {"conductivity_W_per_m_K": 2.5, "conductivity_by_axis_W_per_m_K": {"a": 2.2, "b": 2.2, "c": 3.1}, "isotopically_pure_conductivity_W_per_m_K": 2.5, "conductivity_in_100_nm_grains_W_per_m_K": 1.6, "conductivity_by_axis_within_one_100_nm_grain_W_per_m_K": {"a": 1.4, "b": 1.4, "c": 2.0}, "frequency_below_which_heat_is_carried_in_100_nm_grains_cm-1": {"50%": 33, "90%": 75}, "percent_of_heat_by_the_lowest_three_branches_in_100_nm_grains": 68, "lattice_thermal_diffusivity_mm2_per_s": 2.1, "isochoric_heat_capacity_MJ_per_m3_K": 1.17, "heat_carriers": {"median_free_path_nm": 50, "median_speed_km_per_s": 1.4, "median_lifetime_ps": 36, "percent_of_heat_capacity_that_carries_half_the_heat": 1.4}, "frequency_below_which_heat_is_carried_cm-1": {"50%": 28, "90%": 65}, "percent_of_heat_by_frequency_cm-1": {"0 to 10": 9, "10 to 20": 23, "20 to 30": 23, "30 to 40": 22, "40 to 50": 5, "50 to 60": 6, "60 to 70": 4, "70 to 80": 2, "80 to 90": 0, "90 to 100": 0, "over 100": 5}, "percent_of_heat_by_branch": {"1": 26, "2": 27, "3": 25, "4": 2, "5": 3, "6": 2, "7 to 21": 14}, "modes_that_carry_the_most_heat": [{"branch": 3, "at": "q = (1/9, 0, 1/11)", "equivalent_wavevectors": 8, "frequency_cm-1": 17, "speed_km_per_s": 2.6, "lifetime_ps": 71, "percent_of_heat": 2.5}, {"branch": 2, "at": "q = (1/9, 0, 0)", "equivalent_wavevectors": 4, "frequency_cm-1": 7, "speed_km_per_s": 1.5, "lifetime_ps": 330, "percent_of_heat": 2.3}, {"branch": 3, "at": "q = (1/9, 0, 0)", "equivalent_wavevectors": 4, "frequency_cm-1": 13, "speed_km_per_s": 2.7, "lifetime_ps": 97, "percent_of_heat": 2.2}, {"branch": 2, "at": "q = (1/9, 0, 1/11)", "equivalent_wavevectors": 8, "frequency_cm-1": 12, "speed_km_per_s": 1.8, "lifetime_ps": 130, "percent_of_heat": 2.0}, {"branch": 1, "at": "q = (1/9, 0, 0)", "equivalent_wavevectors": 4, "frequency_cm-1": 7, "speed_km_per_s": 1.8, "lifetime_ps": 200, "percent_of_heat": 1.9}, {"branch": 1, "at": "q = (1/9, 0, 1/11)", "equivalent_wavevectors": 8, "frequency_cm-1": 9, "speed_km_per_s": 1.5, "lifetime_ps": 160, "percent_of_heat": 1.9}, {"branch": 3, "at": "q = (1/9, 0, 2/11)", "equivalent_wavevectors": 8, "frequency_cm-1": 27, "speed_km_per_s": 2.8, "lifetime_ps": 55, "percent_of_heat": 1.6}, {"branch": 3, "at": "q = (0, 0, 1/11)", "equivalent_wavevectors": 2, "frequency_cm-1": 13, "speed_km_per_s": 3.1, "lifetime_ps": 110, "percent_of_heat": 1.5}], "heat_capacity_weighted_anharmonic_linewidth_percent_of_frequency": 1.7, "cubic_forces_at_classical_thermal_displacements_percent_of_harmonic": 20, "four_phonon_percent_of_heat_carrying_phonons_scattering": 12, "tunnelling_percent_of_conductivity": 2}, "measured": ["Measured on In2Te5 (C2/c): thermal conductivity 0.411 W/(m K) (along c, 300 K, less the electrons' part, PPMS two-probe thermal transport).", "Measured on In2Te5 (C2/c): thermal conductivity 0.916 W/(m K) (in the basal plane, 300 K, less the electrons' part, PPMS two-probe thermal transport)."], "structure": {"cell": {"a": 8.105, "c": 7.352}, "sites": [["In", "4d", 0, 0.5, 0.25], ["Te", "2a", 0, 0, 0], ["Te", "8h", 0.1947, 0.3201, 0]], "relaxed_in": "r²SCAN+rVV10", "starting_structure": "a calculated one from the Alexandria database"}, "ground_state": {"method": "r²SCAN+rVV10", "program": "dft", "energy_above_hull_meV_per_atom": 0, "magnetic_order": "none"}, "notes_on_the_results": {"notes": ["The conductivity would be 16% higher without four-phonon scattering, and 2% lower in the relaxation-time approximation.", "Our own correction for the longest sound waves, which phono3py's mesh samples poorly, gives 9% of the conductivity.", "By the fitted force constants, the lowest optical mode at Γ is 45 cm⁻¹, with 54% of its kinetic energy on In and 46% on Te (46% on Te2); and the lowest mode of the waves that double the cell, at q = (1/2, 0, 1/2), is 29 cm⁻¹, moving the atoms mostly perpendicular to c, with 80% of its kinetic energy on Te (54% on Te2 and 25% on Te1) and 20% on In. Under 40 cm⁻¹ the fit can be off by tens of cm⁻¹, and can hide a weak instability. A mode can be low because its atoms are heavy, so these shares needn't show which atom is held most loosely.", "A separate calculation of its harmonic spectrum, by frozen waves, found no imaginary mode at its own wavevectors."]}, "run_times": {"this_property": ["Drawing of randomly displaced supercells: 1 s on 4 vCPUs (Intel Xeon).", "r²SCAN+rVV10 single point, 110 runs: from 7 s (28 atoms, 2×2×2 k-mesh) to 25 s (21 atoms, 36 k-points) on 16 vCPUs, summing to 23 min.", "r²SCAN+rVV10 single point, 42 runs: from 21 s (21 atoms, 9 k-points) to 30 s (21 atoms, 12 k-points) on 4 vCPUs (AMD EPYC), summing to 17 min.", "r²SCAN DFPT permittivity and Born charges with their ground state (7 atoms, 96 k-points, 7×7×7 k-mesh for the density and further k-points of its own for the field's response): 46 s on 16 vCPUs (AMD EPYC).", "phono3py and FourPhonon, phonon Boltzmann transport with three-phonon scattering and randomly sampled four-phonon processes, after a fit of force constants to given forces (7 atoms, 1,782 three-phonon q-points): 4.4 min on 16 vCPUs (AMD EPYC).", "Together these used 8.6 vCPU-hours."]}}